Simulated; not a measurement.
{"formula": "Ca2Ga3Si", "space_group": "Pmm2", "property": "orbital make-up of the electronic states", "method": {"name": "r²SCAN, with Löwdin's projections of the states", "program": "our DFT code", "known_error": "In our tests on 61 crystals, our DFT code and VASP agreed within 0.05 eV on a centre and 1 point on a share nine times in ten, but another choice of orbitals often changes a share by 10 to 60% of itself, and typically moves a centre by 0.1 eV, or by 0.3 for an early metal's d and 0.7 for a metal's p."}, "notes": ["Our DFT code projects the states on free atoms' orbitals, made orthogonal by Löwdin's method, and our own script averages over energy, so counts and shares are approximate.", "A shell's centre is the mean energy of the middle 80% of its filled states, over all its element's atoms, and its marks are the means around their 10% and 90% points. Its count includes its share of the bonds, so a formally empty shell has one too.", "Energies are from the Fermi level, and states are counted down to −17 eV. A shell may have gaps between its marks, so its centre is a mean and needn't be a level. Weight in a distant band can pull a mark far out, and the centre too.", "Densities of states are of both spins, and are converged to about 5%, except beside narrow peaks and in dips. Those at the Fermi level are averaged over about 0.1 eV, so beside a steep edge they take in its tail.", "The rest of the states lies in shells that aren't named, such as most elements' outer s, or in no orbital, as between the atoms. Most metals' empty p shells aren't projected on, so their neighbours' counts and shares take in part of that weight.", "The empty d shell of Ca is projected on for the shares, and not for the counts.", "The d shell of Ca is wide enough to take in part of the neighbours' states, so its weight at the Fermi level can be too high."], "values": {"filled_shells": {"Ga 4s": {"electrons_per_atom": 1.1, "centre_eV": -7.26, "lower_mark_eV": -9.9, "upper_mark_eV": -3.5}, "Ga 4p": {"electrons_per_atom": 2.7, "centre_eV": -2.83, "lower_mark_eV": -7.6, "upper_mark_eV": -0.6}, "Si 3p": {"electrons_per_atom": 3.3, "centre_eV": -3.08, "lower_mark_eV": -6.9, "upper_mark_eV": -1.1}}, "states_at_the_fermi_level_per_eV_per_atom": 0.25, "mean_states_per_eV_per_atom_in_ranges_from_the_fermi_level": {"−1.5 to 0 eV": 0.37, "−0.3 to 0 eV": 0.25, "0 to 0.3 eV": 0.27, "0 to 1.5 eV": 0.32}, "shares_at_the_fermi_level_percent": {"Ga 4p": 43, "Ca 3d": 40, "Si 3p": 10, "Ga 4s": 2, "the rest": 5}, "states_at_the_fermi_level_per_eV_per_atom_of_its_element": {"Ca 3d": 0.3, "Ga 4s": 0.008, "Ga 4p": 0.22, "Si 3p": 0.14}}, "structure": {"cell": {"a": 4.17, "b": 4.427, "c": 7.211}, "sites": [["Ca", "1a", 0, 0, 0], ["Ca", "1c", 0.5, 0, 0.4946], ["Ga", "1b", 0, 0.5, 0.3318], ["Ga", "1b", 0, 0.5, 0.6665], ["Ga", "1d", 0.5, 0.5, 0.8302], ["Si", "1d", 0.5, 0.5, 0.1612]], "relaxed_in": "r²SCAN", "starting_structure": "a calculated one from the Alexandria database"}, "ground_state": {"method": "r²SCAN", "program": "our DFT code", "energy_above_hull_meV_per_atom": 1, "magnetic_order": "none"}, "notes_on_the_results": {"notes": ["Within 1.5 eV of the Fermi level the density of states, per eV and atom and averaged over about 0.1 eV, is highest (0.45) at the lower end of that range. Within 1.5 eV of the Fermi level it is lowest (0.24) at −0.05 eV."]}, "run_times": {"this_property": ["Our DFT code, r²SCAN single point with density of states, 2 runs (6 atoms, 360 k-points, 2,160-point k-mesh for the density of states): 23 s each on 16 vCPUs (AMD EPYC).", "Of these, the runs added for the analysis of the shells (methods run: r²SCAN) used 6.1 vCPU-minutes.", "Of these, the runs added for the analysis of the Fermi level (methods run: r²SCAN) used 6.1 vCPU-minutes.", "A calculation may also rest on runs that weren't added for it."]}}